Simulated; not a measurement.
{"formula": "SnGe2As3", "space_group": "C2/m", "property": "refractive index and optical absorption", "method": {"name": "r²SCAN+rVV10 by independent particles, moved to HSE06's gap, without excitons, local fields, phonons or spin–orbit coupling", "program": "dft", "known_error": "In our tests on 54 crystals with direct gaps over 1.2 eV, it missed the refractive index measured below the gap by 3% on average, while Abbe numbers were about a quarter too high, and absorption near the edge was often only half the measured."}, "notes": ["Coordinates of k are in the reciprocal axes of the conventional cell."], "caution": "Some of these results are doubtful; see the notes after them.", "values": {"refractive_index_at_long_wavelengths": 3.81, "electronic_permittivity": 14.5, "refractive_index_at_589_nm": 4.42, "refractive_index_at_589_nm_by_polarisation": {"at 7° from a": 4.15, "along b": 4.4, "nearly perpendicular to the ab plane": 4.7}, "birefringence_at_long_wavelengths": 0.215, "birefringence_at_589_nm": 0.558, "abbe_number": null, "onset_of_direct_absorption_at_1_per_μm_eV": 0.94, "onset_above_band_gap_eV": 0.42, "onset_of_direct_absorption_at_10_per_μm_eV": 1.91, "direct_absorption_at_589_nm_per_μm": 16, "efficiency_of_an_ideal_solar_cell_0.5_μm_thick_by_direct_absorption_percent": 13.2}, "structure": {"cell": {"a": 16.447, "b": 3.865, "c": 9.736, "beta": 103.03}, "sites": [["Sn", "4i", 0.2476, 0, 0.2867], ["Ge", "4i", 0.1251, 0, 0.4213], ["Ge", "4i", 0.4326, 0, 0.9137], ["As", "4i", 0.15, 0, 0.0319], ["As", "4i", 0.1432, 0, 0.6786], ["As", "4i", 0.4645, 0, 0.6754]], "relaxed_in": "r²SCAN+rVV10", "starting_structure": "a calculated one, made by putting other elements into a structure from the Materials Project or the Crystallography Open Database and relaxing it with the learned potential PET-OMat"}, "ground_state": {"method": "r²SCAN+rVV10", "program": "dft", "energy_above_hull_meV_per_atom": 30, "magnetic_order": "none"}, "notes_on_the_results": {"notes": ["Every transition is moved up by 0.26 eV, which makes the least direct gap 0.52 eV, as in HSE06. That is also its band gap.", "The transition across r²SCAN+rVV10's least direct gap, at the zone-boundary point k = (1, 0, −0.5), is allowed: its Kane energy 2|p|²/m is 1.32 eV, as a mean over polarisations.", "Direct absorption that is under 1 per μm, but can still matter in a thick piece, begins at the least direct gap of 0.52 eV.", "Some polarisation reaches 1 per μm at 0.53 eV, and at 1.23 eV all of them do, a spread of 0.70 eV. The first polarisation lies perpendicular to the bc plane and the last at 6° from c, 87° apart. In between, the strongest absorption falls back to 1.8 per μm, at 0.88 eV.", "Up to 8 eV, the mean ε₂, smoothed, has a peak of 21 at 3.7 eV.", "Light of 589 nm lies above the direct gap, so the index there is the real part of a complex one, which we haven't tested and which can change fast with the wavelength. The mean index rises by 0.1423 from 656 to 486 nm, for an Abbe number of 24.0, which doesn't count, since the crystal absorbs at or near those wavelengths.", "Sunlight (AM1.5G) offers 66.3 mA/cm² above the band gap of 0.52 eV, of which a film 500 nm thick on a mirror, with no reflection at its front, absorbs 56.5. With only the radiative loss of a perfect absorber with that gap, a film's efficiency would be 13.2%. That is as uncertain as the absorption near the edge.", "The shift exceeds the gap that it corrects, so the strength of the absorption near the edge is uncertain. Local fields would lower the index and the absorption most for light polarised perpendicular to its layers. In our tests on four layered semiconductors, that index less the one within the layers was 0.2 to 0.6 too high, so a large birefringence may be half the real one, and a small one many times too small or of the wrong sign.", "The onsets share the error of HSE06's gap. In our tests on 27 semiconductors to which it gave under 1 eV, HSE06 missed the measured gap by 0.2 eV on average.", "The remaining notes are on the crystal's structure and ground state.", "In r²SCAN+rVV10, a gap as narrow as this crystal's is often half the real one, or less."]}, "run_times": {"this_property": ["HSE06 single point with band energies, 2 runs (12 atoms, 60 k-points, bands at 5 k-points): 54 to 71 s each on 16 vCPUs (Intel Xeon).", "r²SCAN+rVV10 single point with independent-particle optics, 2 runs (12 atoms, 120 k-points): 16 s (1 k-point for the optics, 16 empty bands) and 5.0 min (56 empty bands) on 16 vCPUs (AMD EPYC).", "Together these used 1.9 vCPU-hours."]}}